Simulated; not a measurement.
{"step": "cyclo[CCH2CH2CHCHCH2CHCH]* → cyclo[CCCH2CH2CHCHCH2CH]* + H*", "face": "Rh(211)", "about": "Part of a network of reactions for the thermal atomic layer deposition of Rh on itself. The slab was cut from the crystal at rev-vdW-DF2's lattice (a = 3.811 Å), and is 8.4 Å thick, with its lowest 50% of atoms held. It has (111) terraces three atoms wide, between (100) steps. In rev-vdW-DF2's tests of this slab with Cl, CO and an adatom, a finer k-mesh than the energies' moved an energy of adsorption by up to 0.02 eV (1.3%), a wider cell (where the site was the same) by 0.006 eV (0.4%), and more held layers by 0.03 eV (1.7%), where the percentages are of those energies' mean size. The clean slab has no moment in rev-vdW-DF2, but r²SCAN+rVV10 has a magnetic state that is 2 meV an atom lower, which isn't used.", "method": "Plane-wave PAW DFT in our DFT code. rev-vdW-DF2 made the structures and vibrations, from starts that learned potentials proposed, and r²SCAN+rVV10, optB88-vdW and RPBE are single points on those structures. optB88-vdW is close kin to rev-vdW-DF2, so their agreement shows little, and RPBE has no dispersion, so it binds large fragments too weakly. A star marks what is adsorbed. Each fragment is alone in its cell on a clean face, where a film that grows is crowded and rough. Energies are electronic, with no zero-point energy unless they say so. The slab is Rh72, with its lowest 36 atoms held, in a cell of 1.07 nm² by 25 Å, with a dipole correction. Its k-mesh is 2×2 shifted for structures and 3×3 for energies, which are extrapolated from a Gaussian smearing of 0.2 eV. Each energy had a search for lower electronic states. rev-vdW-DF2's also tested for a magnet, and the other methods have spin only where it found one. Wavenumbers are with the slab held still, so by the reduced mass the stretch of a bond to one of its atoms is too low, by up to about half where that atom is much the lighter. Reactants and products are each at their lowest found, and apart, from runs that aren't among those timed here. Atoms count as bonded within 1.22 times the sum of their covalent radii plus 0.1 Å, and hollows of different stacking aren't told apart.", "search": "The learned potential PET-MAD began 18 scans and 40 guesses with the bonds half made, and refined the lowest, which it also tried at 24 other places. Another learned potential climbed from 32 copies of the lowest tops. DFT tried 2 of the lowest paths, and a lower one may exist. Moves between sites and conformers are taken to be faster than the step. One calculator jumped between all these structures, which is the likely cause of any warning on its trajectory's energy.", "known_errors": ["Against 15 barriers of small molecules on Ru, Rh, Ir and NiAl, derived from measurements (three are those of functionals that match molecular beams, one of them RPBE), the mean absolute error was 0.41 eV (46% of the mean size) in rev-vdW-DF2, 0.50 (55%) in r²SCAN+rVV10, 0.35 (39%) in optB88-vdW and 0.16 (18%) in RPBE. On average rev-vdW-DF2 put the 7 from the gas 0.56 eV (77%) too low, the 5 splittings on the surface 0.29 eV (31%) too low and the 3 recombinations 0.28 eV (22%) too high. In rev-vdW-DF2, 29 differences between them of over 0.2 eV (0.87 on average) were 58% off, and 86% had the right sign. So rev-vdW-DF2 missed our pass mark (0.2 eV and 25%, with differences under 50% off and 85% right in sign). RPBE met it. Trends between faces are barely tested. No measured case had a halogen, a precursor or a large ligand, or was on Mo or a silicide.", "A random 162 steps were searched again on PET-MAD alone, about three times as hard and from another seed. In rev-vdW-DF2 its top was over 0.1 eV lower (about 14% of a typical barrier) in 24, and that much higher in 11. Only 10 of the lower ones were converged saddles that lead to the products, and those were at most 0.5 eV lower.", "As a test of the program alone, VASP made r²SCAN+rVV10 single points on the same structures for 1099 steps of smaller fragments without spin. Its barriers differed from our DFT code's by a mean 0.004 eV (0.6% of their mean size), and by at most 0.03."], "outcome": "The top is a saddle that was converged on DFT's forces, with a negative curvature along its mode. DFT relaxations from its two sides gave the structures before and after it. Those could stop at 0.05 eV/Å, so either may be a shelf and no true minimum.", "top_above_the_reactants_eV": {"rev-vdW-DF2": 0.6, "r²SCAN+rVV10": 0.52, "optB88-vdW": 0.72, "RPBE": 0.88, "range": "0.36 eV, 53% of their mean size (0.20 eV without RPBE)"}, "reaction_energy_eV": {"rev-vdW-DF2": -0.18, "r²SCAN+rVV10": -0.33, "optB88-vdW": -0.11, "RPBE": 0.06, "range": "0.39 eV, 229% of their mean size (0.22 eV without RPBE)", "signs": "differ, but only by RPBE's"}, "rates": {"about": "By transition-state theory, at kT/h over the highest in free energy of the top and the two sides, with no tunnelling, diffusion or count of equivalent paths. Where two fragments meet, a constant is per site, and is to be multiplied by both coverages. The adsorbate's atoms vibrate harmonically on a rigid slab, with imaginary modes and those under 50 cm⁻¹ raised to that, which understates the entropy of what is loosely bound.", "°C": [200, 300, 400], "forward": {"rev-vdW-DF2_zero_point_change_to_the_top_eV": -0.18, "rev-vdW-DF2_prefactor_over_the_top_at_300_°C_per_s": "9.9e+12", "log10_rate_constant_per_s": {"rev-vdW-DF2": [8.4, 9.3, 9.9], "r²SCAN+rVV10": [9.2, 10.0, 10.5], "optB88-vdW": [7.1, 8.2, 9.0], "RPBE": [5.5, 6.9, 7.9], "range": [3.7, 3.1, 2.6], "range_without_RPBE": [2.1, 1.8, 1.5]}}, "backward": {"rev-vdW-DF2_zero_point_change_to_the_top_eV": -0.05, "rev-vdW-DF2_prefactor_over_the_top_at_300_°C_per_s": "7.8e+12", "log10_rate_constant_per_s": {"rev-vdW-DF2": [5.1, 6.5, 7.5], "r²SCAN+rVV10": [4.3, 5.9, 6.9], "optB88-vdW": [4.6, 6.1, 7.1], "RPBE": [4.7, 6.2, 7.2], "range": [0.8, 0.6, 0.6], "range_without_RPBE": [0.8, 0.6, 0.6]}}}, "in_rev-vdW-DF2": {"apart": {"cyclo[CCH2CH2CHCHCH2CHCH]*": "C to 2 Rh; C to 1 Rh (×4)", "cyclo[CCCH2CH2CHCHCH2CH]*": "C to 2 Rh (×2); C to 1 Rh (×3)", "H*": "H to 2 Rh"}, "along_the_path": {"before": {"eV_against_the_top_on_the_structures_mesh": -0.43, "parting_C2–H3_Å": 1.1, "bonded": "C to 2 Rh; C to 1 Rh (×4)"}, "top": {"eV_against_the_top_on_the_structures_mesh": 0.0, "parting_C2–H3_Å": 1.49, "bonded": "C to 2 Rh (×2); H to 1 Rh; C to 1 Rh (×3)"}, "after": {"eV_against_the_top_on_the_structures_mesh": -0.63, "parting_C2–H3_Å": 3.16, "bonded": "C to 2 Rh (×2); H to 3 Rh; C to 1 Rh (×3)"}}, "at_the_top": {"bonds_to_the_slab_Å": {"C1–Rh(s)": [2.02, 2.09], "C2–Rh(s)": [2.12, 2.2], "H3–Rh(s)": [1.76], "C4–Rh(s)": [2.11], "C9–Rh(s)": [2.19], "C11–Rh(s)": [2.18]}, "own_bonds_Å": {"C1–C2": 1.45, "C2–C4": 1.44, "C4–C6": 1.52, "C6–C9": 1.53, "C9–C11": 1.42, "C11–C13": 1.51, "C1–C16": 1.53, "C13–C16": 1.54}, "bader_charge_e": -0.34, "bader_charges_e": {"C1": -0.17, "C2": -0.21, "C4": -0.07, "C6": 0.05, "C9": -0.09, "C11": -0.09, "C13": 0.05, "C16": 0.04}, "work_function_eV": {"clean": 5.15, "with_it": 4.21}, "d_band_centre_of_the_bonded_atoms_when_clean_eV": -1.73, "largest_move_of_a_slab_atom_Å": 0.19, "wavenumbers_cm-1": "922i 88 127 138 169 238 257 282 344 366 397 412 462 474 584 606 669 691 769 772 811 818 847 872 916 940 976 1008 1014 1080 1141 1159 1175 1190 1220 1255 1260 1302 1307 1329 1350 1392 1405 1415 1432 2814 2880 2891 2919 2942 2965 2989 3026 3041", "structure_Å": "C1 0.00 0.00 0.61; C2 1.03 -1.02 0.66; H3 2.39 -0.57 0.27; C4 1.13 -1.97 1.73; H5 2.12 -2.34 2.03; C6 0.03 -1.98 2.79; H7 0.10 -2.93 3.34; H8 0.24 -1.18 3.53; C9 -1.41 -1.85 2.27; H10 -1.99 -2.76 2.37; C11 -2.14 -0.63 2.22; H12 -3.23 -0.71 2.39; C13 -1.54 0.73 2.50; H14 -1.44 0.88 3.59; H15 -2.25 1.50 2.15; C16 -0.18 0.93 1.81; H17 0.66 0.78 2.51; H18 -0.10 1.99 1.48; Rh(s) -0.23 0.55 -1.32; Rh(s) -1.64 -1.22 0.19; Rh(s) 1.86 -1.18 -1.29; Rh(s) 0.41 -3.04 0.06"}}, "run_times": ["a search for a fragment's poses with the learned potential PET-MAD (90 atoms): 537 s on 16 vCPUs (AMD EPYC).", "a search for a step's saddles with the learned potential PET-MAD (90 atoms): 460 s on 16 vCPUs (Intel Xeon).", "rev-vdW-DF2 search for a saddle and its ends in our DFT code, with the learned potential PET-MAD choosing the steps (90 atoms): 2,203 s on 16 vCPUs (Intel Xeon).", "rev-vdW-DF2 relaxation of a slab in our DFT code (72 atoms): 34 s on 16 vCPUs (AMD EPYC).", "rev-vdW-DF2 single point on a slab in our DFT code, with a search for lower electronic states, 3 runs (72 to 90 atoms): 25 to 375 s each on 16 vCPUs (AMD EPYC).", "r²SCAN+rVV10 single point on a slab in our DFT code, with a search for lower electronic states, 2 runs (72 to 90 atoms): 122 to 196 s each on 16 vCPUs (AMD EPYC).", "optB88-vdW single point on a slab in our DFT code, with a search for lower electronic states, 2 runs (72 to 90 atoms): 38 to 147 s each on 16 vCPUs (AMD EPYC, Intel Xeon).", "RPBE single point on a slab in our DFT code, with a search for lower electronic states, 2 runs (72 to 90 atoms): 29 to 55 s each on 16 vCPUs (AMD EPYC, Intel Xeon).", "searches for saddles and their ends with a learned potential, and not DFT (90 atoms): 19 s on one shared H100.", "rev-vdW-DF2 force constants of an adsorbate by finite differences in our DFT code, 3 runs (90 atoms): 906 to 2,112 s each on 16 vCPUs (AMD EPYC, Intel Xeon)."]}